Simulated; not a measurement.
{"formula": "Hf2AlGe3", "space_group": "Amm2", "property": "surface energy and work function", "of": {"face": "(1 0 0)", "termination": "half a plane of HfGe2, with HfAlGe at 1.88 Å beneath it as cut"}, "method": {"name": "r²SCAN on a slab", "program": "dft", "known_error": "In our r²SCAN tests, work functions were 0.2 eV too low on average and up to 0.7 (37 faces of 16 crystals), and five elements' mean surface energies within 21% of measurement; compounds' are untested."}, "notes": ["The surface stress is rough: in our test on one face of a metal, it went from 0.8 to 1.9 N/m with the mesh and the thickness.", "The cut leaves half of one plane on each side, and a face that ends in a whole plane can have very different values.", "The slab is bare and stoichiometric. A learned potential (PET-OMat) chose its cut and starting positions, from which r²SCAN relaxed it. A reconstruction may have been missed, and no other thickness was tried.", "The values leave out spin–orbit coupling."], "structure": {"cell": {"a": 3.765, "b": 3.797, "c": 14.806}, "sites": [["Hf", "2a", 0, 0, 0], ["Hf", "2b", 0.5, 0, 0.201], ["Al", "2a", 0, 0, 0.3501], ["Ge", "2a", 0, 0, 0.664], ["Ge", "2b", 0.5, 0, 0.5356], ["Ge", "2b", 0.5, 0, 0.8512]], "relaxed_in": "r²SCAN", "starting_structure": "a calculated one, made by putting other elements into a structure from the Materials Project or the Crystallography Open Database and relaxing it with the learned potential PET-OMat", "slab": {"atoms": 48, "thickness_A": 15.1, "surface_cell": {"a": 3.8, "b": 14.81, "gamma": 90.0}}}, "values": {"surface_energy_J_per_m2": 1.53, "work_function_eV": 4.37, "tensile_surface_stress_averaged_over_directions_N_per_m": 1.8, "outer_atoms_move_out_from_slab_middle_A": {"Hf": -0.12, "Ge": {"least": -0.1, "greatest": 0.06}}}, "ground_state": {"method": "r²SCAN", "program": "dft", "energy_above_hull_meV_per_atom": 0, "magnetic_order": "none"}, "notes_on_the_results": {"notes": ["The cut breaks 17.8 Hf–Ge (2.73 to 2.90 Å), 7.1 Al–Ge (2.67 Å), 3.6 Ge–Ge (2.68 Å), 3.6 Hf–Al (2.90 Å) and 3.6 Hf–Hf (3.52 Å) bonds per nm², for the two new faces together.", "Another cut of this face gives 1.53 J/m², as the mean of its two sides."]}, "run_times": {"this_property": ["The learned potential PET-OMat, first guess at the structure, which DFT may not use (6 atoms): 8 s on 4 vCPUs (Intel Xeon).", "The learned potential PET-OMat, screening and relaxations of candidate slabs, 3 runs (at most 112 atoms): from 64 s (1 face) to 2.6 min (13 faces) on 16 vCPUs (AMD EPYC), summing to 4.8 min.", "r²SCAN relaxation in a fixed cell (12 atoms, 100 k-points, cell with vacuum, 4 steps): 60 s on 4 vCPUs (Intel Xeon 6975P-C).", "r²SCAN relaxation in a fixed cell, 4 runs (cell with vacuum): from 63 s (24 atoms, 50 k-points, 5 steps) to 11 min (60 atoms, 25 k-points, 9 steps) on 16 vCPUs (Intel Xeon), summing to 16 min.", "r²SCAN single point, 5 runs: from 56 s (6 atoms, 2,100 k-points) to 4.3 min (48 atoms, 60 k-points, cell with vacuum) on 4 vCPUs, summing to 11 min.", "r²SCAN single point, 5 runs: from 41 s (6 atoms, 2,160 k-points) to 8.1 min (60 atoms, 56 k-points, cell with vacuum) on 16 vCPUs (Intel Xeon), summing to 15 min.", "Together these used 10 vCPU-hours.", "These runs were for 5 cuts of its faces together."]}}